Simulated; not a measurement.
{"property": "formation energy and charge levels of a defect in a 2D semiconductor or insulator", "host": "monolayer SnSe₂ (1T)", "formula": "SnSe2", "defect": "Zn on a site of Sn beside a vacancy on a site of Se", "symbol": "Zn_Sn–v_Se", "series": ["Atoms on a site of Sn, beside a vacancy on a site of Se, in monolayer SnSe₂, with what is put in changing", "Monolayers with Zn on the site of a cation beside a vacancy on the site of an anion, with the host changing"], "method": "Plane-wave PAW DFT in our DFT code, on a free-standing monolayer that repeats only in its plane, with no symmetry and no vibrations. r²SCAN+rVV10 made 75 rough relaxations in a cell of 36 sites at one k-point, from different sites, remade bonds, random moves and net spins, and from the lowest neutral shapes among 120 relaxations in a learned potential. The search had no starts from the learned potential PET-MAD. In 3,051 other cases its starts gave a neutral form over 0.1 eV (4% of a typical gap) below the other first starts' in 1.0%, and such a form of another defect in 2.4%. That test covered only neutral states. r²SCAN+rVV10 relaxed the lowest few at each charge in the main cell of 108 sites at Γ, and HSE06, which has no dispersion here, relaxed the lowest few of those, and each charge's shape at the next. r²SCAN+rVV10 also tried HSE06's lowest. rev-vdW-DF2 relaxed only r²SCAN+rVV10's lowest, or failing that HSE06's. Each of these three functionals has its own lattice, which is held. Forces were brought under 0.025 eV/Å. The charges from −2 to +2 were tried. The screened hybrid is a single point on HSE06's structure. It is r²SCAN with a share of exact exchange that follows the sheet's calculated screening, from 10% at short range to 100% at long range. Spin–orbit coupling is only in the values that name it, which are single points with any moment along the normal. Each listed charge's lowest state in the main cell was tested by our DFT code's search for lower electronic states. A charged cell is corrected to a lone defect by our own form of the dielectric-slab correction (after Komsa and others, Phys. Rev. X 4, 031044), with r²SCAN+rVV10's static polarisabilities and the far atoms' potentials.", "lab_check_and_known_error": "This kind missed its lab check for levels, sites and ionisation energies, and passed it for the type of doping. The levels were measured by tunnelling in Mo and W dichalcogenides on substrates, while these sheets are free, and are themselves uncertain by 0.1 to 0.35 eV. With spin–orbit shifts added, HSE06's one-electron levels missed 21 measured depths by 0.30 eV on average (14% of the gap, against a mark of 10%), mostly by being shallower, and ordered 87% of clearly different pairs rightly. Its charge transition levels missed 12 by 0.29 eV (15%), the screened hybrid's by 0.27 (14%), and both ordered only 55% rightly. HSE06 had the measured type of doping in 24 of 26 cases, and the site, shape or spin in 10 of 14, some of them measured on thicker crystals, and two hosts' ionisation energies missed by 3% on average. Before doubtful measurements were set aside those were 25 of 29, 10 of 15 and, for three hosts, 6%. No formation energy was checked against a measurement. In r²SCAN+rVV10, and mostly in Mo and W dichalcogenides, a cell about twice as large moved formation energies and levels by 0.02 eV on average (under 1% of the mean energy or gap), though a shallow carrier's can move by 0.2. In that functional VASP repeated 49 formation energies to 0.02 eV on average (0.7% of their mean size), and 99 levels to under 0.01 eV (0.3% of the gap). In 59 cases from across this kind, a search with three times the starts found an HSE06 state that was over 0.1 eV lower (4% of a typical gap) at 10 of 195 charges, by up to 0.85 eV, though at none in a Mo or W dichalcogenide.", "definitions": "A defect counts as named while its guests stay near their sites and no other atom leaves its own by most of a bond. Other defects of the same atoms, such as swaps, weren't searched in full. Charge transition levels are thermodynamic, between the lowest shapes and spins found at each charge, and include the weakly screened energy of charging a sheet in vacuum. Of the band gaps, only the screened hybrid's and G₀W₀'s have that energy too, so a level just beyond another method's edge (a negative depth) can be inside a free sheet's gap. The screened hybrid's depths can be a few tenths of an eV too large, as its gap is mostly wider than G₀W₀'s and lacks spin–orbit coupling. A substrate or a dielectric would narrow the gap, and make donors and acceptors shallower. A carrier spreads over the cell if its mean weight on the outer half of the atoms is over 60% of that on all. A charge that is only such a carrier isn't counted, and a method that doesn't hold a charge has no value for its levels. A defect that is positive at mid-gap acts as a donor, and one that is negative as an acceptor, while a neutral one may still be a deep trap. There two charges are given where a level lies within 0.1 eV, and a neutral defect's spread carrier counts as given up. The screening length is 2π times the in-plane polarisability. One-electron levels are Kohn–Sham eigenvalues above that method's valence band, aligned by the far atoms with no charge correction. They're among the ten bands on either side of the last filled one, less those that spread over the cell. Without spin or spin–orbit coupling each holds two electrons. HSE06's solid reservoirs have r²SCAN+rVV10's cells, which are scaled to its own minimum unless they hold layers, chains or molecules. In a limit that is rich in one of the host's elements, the monolayer sets the other's, and no further compound is considered. A method in which the monolayer is unstable against its elements has no such limits. Heights count from the bent sheet, and nearest atoms are in Å from the defect's middle, with z along the normal. Moments are Hirshfeld's. A small v is a vacancy.", "notes": ["Zn_Sn–v_Se(+2) fits the model of its charge poorly, so its correction is less sure.", "Zn_Sn–v_Se(+1) is counted, in r²SCAN+rVV10 and the runs that start from it, with another shape. There: One Zn lies 0.22 Å along the normal and 0.29 Å sideways from a site of Sn, with 5 Se at 2.48, 2.56 (×2) and 2.61 (×2) Å. A site of Se is empty, and around it Sn–Sn is 4.22 Å, against 3.82 Å in the perfect sheet. The two sites are 2.72 Å apart.", "At the charge -1, r²SCAN+rVV10 didn't hold a further electron at the defect.", "At the charge -2, r²SCAN+rVV10 didn't hold a further electron at the defect."], "host_values": {"lattice_constants_Å": {"HSE06": [3.823], "r²SCAN+rVV10": [3.815], "rev-vdW-DF2": [3.848]}, "bonds_in_HSE06_Å": {"Sn–Se": [2.7]}, "band_gap_eV": {"HSE06": 1.52, "screened hybrid": 2.36, "r²SCAN+rVV10": 1.1, "rev-vdW-DF2": 0.71, "r²SCAN+rVV10 with spin–orbit coupling": 1.08, "G₀W₀ from r²SCAN, on HSE06's structure": 2.19}, "valence_band_from_the_vacuum_eV": {"HSE06": -6.58, "screened hybrid": -7.05, "r²SCAN+rVV10": -6.34, "rev-vdW-DF2": -6.17, "r²SCAN+rVV10 with spin–orbit coupling": -6.29}, "static_screening_length_in_r²SCAN+rVV10_Å": 57.8, "carriers_trapped_by_the_perfect_sheet": {"about": "In the same cells and methods, the sheet with no defect was searched for a pair of holes or of electrons that traps itself, from joined atoms and broken bonds, and in HSE06 for a single carrier, from a few distortions. A positive depth means that they are lower trapped than in the band, and a negative one that the state is metastable. No barrier to trapping was calculated, and none of this was checked against a measurement.", "states": [{"carriers": "two holes", "structure_in_HSE06": "Of the host's atoms, these have drawn together: Se–Se from 3.82 to 2.39 Å. Of the host's atoms, these have drawn apart: Se–Sn from 2.70 to 3.85 Å (×2). The sheet bends by 0.2 Å across the cell.", "transition": "(+2/0)", "above_the_valence_band_eV": {"HSE06": -0.08, "screened hybrid": 0.24, "r²SCAN+rVV10": -0.44}}]}, "formation_energy_eV_per_formula_unit": {"HSE06": -1.22, "r²SCAN+rVV10": -1.11, "rev-vdW-DF2": -0.81}}, "formation_energy_when_neutral_eV": {"from hcp Zn, α-Sn and solid Se (P3_121)": {"HSE06": 0.82, "r²SCAN+rVV10": 1.22, "rev-vdW-DF2": 0.95}, "on the two limits": "They are lower bounds, since a guest's own compounds with the host's elements may form first, which can raise them by several eV.", "Sn-rich, with Zn from hcp Zn": {"HSE06": 0.21, "r²SCAN+rVV10": 0.66, "rev-vdW-DF2": 0.54}, "Se-rich, with Zn from hcp Zn": {"HSE06": -0.4, "r²SCAN+rVV10": 0.1, "rev-vdW-DF2": 0.14}}, "energy_to_part_it_into_its_two_neutral_defects_eV": {"HSE06": 1.55, "r²SCAN+rVV10": 1.6, "rev-vdW-DF2": 0.92}, "charge_with_the_Fermi_level_at_mid_gap": {"HSE06": "0", "screened hybrid": "0", "r²SCAN+rVV10": "0", "rev-vdW-DF2": "0"}, "charges_stable_within_the_gap": {"HSE06": [2, 0], "screened hybrid": [2, 0]}, "charge_transition_levels": [{"transition": "(+2/+1)", "caution": "Some of these results are doubtful; see the notes after them.", "from_the_vacuum_eV": {"HSE06": -6.04, "screened hybrid": -6.23, "r²SCAN+rVV10": -6.33, "rev-vdW-DF2": -6.24, "r²SCAN+rVV10 with spin–orbit coupling": -6.33}, "above_the_valence_band_eV": {"HSE06": 0.54, "screened hybrid": 0.82, "r²SCAN+rVV10": 0.01, "rev-vdW-DF2": -0.07, "r²SCAN+rVV10 with spin–orbit coupling": -0.04}, "below_the_conduction_band_eV": {"HSE06": 0.99, "screened hybrid": 1.55, "r²SCAN+rVV10": 1.1, "rev-vdW-DF2": 0.78, "r²SCAN+rVV10 with spin–orbit coupling": 1.11}, "notes_on_the_results": {"caution": ["At the charge +1, r²SCAN+rVV10 has another shape or spin than HSE06, and rev-vdW-DF2 starts from that. At the charge +2 the same atoms were 0.5 eV lower as another defect, in r²SCAN+rVV10's rough search, which isn't counted. In HSE06 the charge +1 is never the lowest (negative U)."]}}, {"transition": "(+1/0)", "from_the_vacuum_eV": {"HSE06": -6.4, "screened hybrid": -6.46, "r²SCAN+rVV10": -6.3, "rev-vdW-DF2": -6.21, "r²SCAN+rVV10 with spin–orbit coupling": -6.29}, "above_the_valence_band_eV": {"HSE06": 0.18, "screened hybrid": 0.59, "r²SCAN+rVV10": 0.04, "rev-vdW-DF2": -0.03, "r²SCAN+rVV10 with spin–orbit coupling": 0.0}, "below_the_conduction_band_eV": {"HSE06": 1.34, "screened hybrid": 1.77, "r²SCAN+rVV10": 1.07, "rev-vdW-DF2": 0.75, "r²SCAN+rVV10 with spin–orbit coupling": 1.07}, "notes_on_the_results": {"caution": ["At the charge +1, r²SCAN+rVV10 has another shape or spin than HSE06, and rev-vdW-DF2 starts from that. In HSE06 the charge +1 is never the lowest (negative U)."]}}, {"transition": "(+2/0)", "caution": "Some of these results are doubtful; see the notes after them.", "from_the_vacuum_eV": {"HSE06": -6.22, "screened hybrid": -6.34, "r²SCAN+rVV10": -6.32, "rev-vdW-DF2": -6.22, "r²SCAN+rVV10 with spin–orbit coupling": -6.31}, "above_the_valence_band_eV": {"HSE06": 0.36, "screened hybrid": 0.7, "r²SCAN+rVV10": 0.02, "rev-vdW-DF2": -0.05, "r²SCAN+rVV10 with spin–orbit coupling": -0.02}, "below_the_conduction_band_eV": {"HSE06": 1.16, "screened hybrid": 1.66, "r²SCAN+rVV10": 1.08, "rev-vdW-DF2": 0.76, "r²SCAN+rVV10 with spin–orbit coupling": 1.09}, "notes_on_the_results": {"caution": ["At the charge +2 the same atoms were 0.5 eV lower as another defect, in r²SCAN+rVV10's rough search, which isn't counted."]}}], "agreement_of_the_methods": "HSE06, r²SCAN+rVV10 and rev-vdW-DF2 agree on the sign of the formation energy from the elements, and span 0.40 eV, or 33% of the largest. HSE06, screened hybrid, r²SCAN+rVV10 and rev-vdW-DF2 agree on its charge at mid-gap. From the vacuum, the 4 functionals' (+2/+1) levels span 0.29 eV, or 19% of HSE06's gap. From the vacuum, the 4 functionals' (+1/0) levels span 0.25 eV, or 16% of HSE06's gap. From the vacuum, the 4 functionals' (+2/0) levels span 0.12 eV, or 8% of HSE06's gap.", "states": [{"charge": 2, "method": "HSE06", "net_spin_μB": 0, "structure": "One Zn lies 0.55 Å along the normal and 0.45 Å sideways from a site of Sn, with 4 Se at 2.46 (×2) and 2.48 (×2) Å. From it, that site's other neighbours are 1 Se at 4.15 Å. A site of Se is empty, and around it Sn–Sn is 4.33 Å, against 3.82 Å in the perfect sheet. The two sites are 2.71 Å apart. Of the host's atoms, these have drawn together: Se–Se from 3.82 to 2.36 Å. Of the host's atoms, these have drawn apart: Se–Sn from 2.70 to 3.22 Å and Se–Sn from 2.70 to 3.74 Å. The sheet bends by 0.3 Å across the cell.", "Bader_charges_e": ["Zn +0.82"], "one_electron_levels_in_the_gap_eV": {"HSE06": [], "r²SCAN+rVV10 with spin–orbit coupling": []}, "charge_correction_eV": 2.12, "nearest_atoms": ["Zn -0.21 -1.19 -0.70", "Se 1.98 -0.07 -0.95", "Se -1.57 -2.06 1.18", "Se -1.85 0.17 -1.92", "Se 0.14 -3.28 -1.99", "Sn 2.35 2.33 0.02", "Sn -1.95 2.37 -0.48", "Sn -3.61 -1.03 -0.25", "Sn -1.75 -4.31 -0.28", "Se 2.64 -2.90 1.80", "Se 2.07 4.39 1.62", "Sn 1.94 -4.26 -0.45", "Se 0.30 3.27 -1.52", "Se -3.51 1.20 1.31", "Se -1.75 4.36 1.39", "Se 4.09 1.20 1.75", "Sn 4.17 -1.05 0.27"]}, {"charge": 1, "method": "HSE06", "net_spin_μB": 1, "structure": "One Zn lies 0.56 Å along the normal and 0.40 Å sideways from a site of Sn, with 4 Se at 2.48 (×3) and 2.50 Å. From it, that site's other neighbours are 1 Se at 3.76 Å. A site of Se is empty, and around it Sn–Sn is 4.31 Å, against 3.82 Å in the perfect sheet. The two sites are 2.71 Å apart. The sheet bends by 0.2 Å across the cell.", "largest_moments_μB": ["Se 0.59", "Se 0.19"], "Bader_charges_e": ["Zn +0.83"], "one_electron_levels_in_the_gap_eV": {"HSE06": ["1.05: down, empty, 88% on Se, 11% on Sn"], "r²SCAN+rVV10 with spin–orbit coupling": ["0.26: empty"]}, "charge_correction_eV": 0.54, "nearest_atoms": ["Zn -0.18 -1.20 -0.67", "Se 1.94 0.00 -1.16", "Se -1.57 -2.01 1.23", "Se 0.19 -3.33 -1.85", "Se -1.86 0.16 -1.89", "Sn 2.31 2.34 -0.09", "Se 2.39 -2.54 1.72", "Sn -1.99 2.38 -0.50", "Sn -3.62 -1.03 -0.21", "Sn -1.71 -4.30 -0.19", "Se 2.03 4.39 1.54", "Se -3.54 1.23 1.32", "Se -1.77 4.37 1.36", "Se 0.24 3.31 -1.59", "Sn 2.04 -4.32 -0.25", "Se 4.01 1.20 1.66", "Sn 4.03 -1.08 0.18", "Se -3.67 -3.24 -1.74"], "next_states_found": [{"higher_by_eV": {"HSE06": 0.07}, "net_spin_μB": 1, "structure": "One Zn lies 0.27 Å along the normal and 0.27 Å sideways from a site of Sn, with 5 Se at 2.49, 2.56 (×2) and 2.65 (×2) Å. A site of Se is empty, and around it Sn–Sn is 4.27 Å, against 3.82 Å in the perfect sheet. The two sites are 2.71 Å apart."}, {"higher_by_eV": {"HSE06": 0.16}, "net_spin_μB": 1, "structure": "One Zn lies 0.55 Å along the normal and 0.44 Å sideways from a site of Sn, with 4 Se at 2.46 (×2) and 2.48 (×2) Å. From it, that site's other neighbours are 1 Se at 4.16 Å. A site of Se is empty, and around it Sn–Sn is 4.32 Å, against 3.82 Å in the perfect sheet. The two sites are 2.71 Å apart. Of the host's atoms, these have drawn together: Se–Se from 3.82 to 2.36 Å. Of the host's atoms, these have drawn apart: Se–Sn from 2.70 to 3.23 Å and Se–Sn from 2.70 to 3.67 Å. The sheet bends by 0.3 Å across the cell."}]}, {"charge": 0, "method": "HSE06", "net_spin_μB": 0, "structure": "One Zn lies 0.08 Å along the normal and 0.32 Å sideways from a site of Sn, with 5 Se at 2.50, 2.61 (×2) and 2.67 (×2) Å. A site of Se is empty, and around it Sn–Sn is 4.28 Å, against 3.82 Å in the perfect sheet. The two sites are 2.70 Å apart. The sheet bends by 0.1 Å across the cell.", "Bader_charges_e": ["Zn +0.88"], "one_electron_levels_in_the_gap_eV": {"HSE06": ["0.23: filled, 91% on Se, 5% on Sn"], "r²SCAN+rVV10 with spin–orbit coupling": ["0.29 (×2): filled"]}, "nearest_atoms": ["Zn 0.00 -1.26 -0.11", "Se 0.00 -3.25 -1.62", "Se 1.80 0.15 -1.48", "Se -1.81 0.15 -1.48", "Se -1.87 -2.02 1.54", "Se 1.88 -2.02 1.54", "Sn 2.14 2.45 -0.38", "Sn -2.14 2.45 -0.38", "Sn 1.88 -4.22 0.01", "Sn -1.88 -4.22 0.01", "Se -1.88 4.45 1.36", "Se 1.88 4.45 1.36", "Sn 3.75 -0.96 0.02", "Sn -3.75 -0.96 0.02", "Se 3.78 1.35 1.47", "Se -3.78 1.35 1.47", "Se 0.00 3.45 -1.71"]}], "lowest_neutral_shapes_of_the_search": [{"method": "r²SCAN+rVV10, roughly, in the small cell", "above_the_lowest_eV": 0.0, "net_spin_μB": 0, "structure": "One Zn lies 0.09 Å along the normal and 0.32 Å sideways from a site of Sn, with 5 Se at 2.49, 2.60 (×2) and 2.65 (×2) Å. A site of Se is empty, and around it Sn–Sn is 4.23 Å, against 3.82 Å in the perfect sheet. The two sites are 2.71 Å apart."}, {"method": "r²SCAN+rVV10, roughly, in the small cell", "above_the_lowest_eV": 0.93, "net_spin_μB": 0, "structure": "One Sn lies 0.97 Å along the normal and 0.61 Å sideways from a site of Sn, with 3 Se at 2.70, 2.75 and 2.78 Å. From it, that site's other neighbours are 2 Se at 3.23 and 3.82 Å. One Se lies 0.09 Å inwards and 1.24 Å sideways from a site of Se, with 1 Se at 2.36 Å and 2 Sn at 2.75 and 2.94 Å. One Zn lies 0.49 Å sideways from a site of Sn, with 4 Se at 2.45 (×2) and 2.50 (×2) Å. A site of Se is empty."}, {"method": "r²SCAN+rVV10, roughly, in the small cell", "above_the_lowest_eV": 1.13, "net_spin_μB": 0, "structure": "One Se lies 0.51 Å beyond the sheet's outer plane of atoms, bridging two atoms, with 1 Se at 2.34 Å and 1 Sn at 2.63 Å. One Zn lies 0.16 Å along the normal and 0.47 Å sideways from a site of Sn, with 4 Se at 2.46 and 2.50 (×3) Å. A site of Se is empty, and around it Sn–Sn is 3.89 Å, against 3.82 Å in the perfect sheet. A site of Se is empty, and around it Sn–Sn is 3.64 Å, against 3.82 Å in the perfect sheet. Of the host's atoms, these have drawn apart: Se–Sn from 2.71 to 3.45 Å."}], "run_times": ["r²SCAN+rVV10 single point in our DFT code (36 atoms): 18 s on 4 vCPUs (AMD EPYC).", "r²SCAN+rVV10 rough relaxations of the search, up to eight in turn, in our DFT code, 13 runs (35 atoms): 54 to 1,011 s each on 4 vCPUs (AMD EPYC 9755).", "relaxations with a learned potential, and not DFT (35 atoms): 9 s on one shared H100.", "r²SCAN+rVV10 single point in our DFT code, 5 runs (107 to 108 atoms): 45 to 213 s each on 16 vCPUs (AMD EPYC, AMD EPYC 9755).", "r²SCAN+rVV10 relaxation in our DFT code, 12 runs (107 atoms): 177 to 1,200 s each on 16 vCPUs (AMD EPYC 9755).", "HSE06 single point in our DFT code (108 atoms): 14 s on one H200.", "HSE06 relaxation in our DFT code, 9 runs (107 atoms): 14 to 31 s each on one H100.", "HSE06 search for a lower electronic state in our DFT code, 4 runs (107 atoms): 35 to 53 s each on one H100.", "r²SCAN+rVV10 search for a lower electronic state in our DFT code, 4 runs (107 atoms): 322 to 512 s each on 16 vCPUs (AMD EPYC 9755).", "screened hybrid single point in our DFT code (108 atoms): 36 s on one H200.", "screened hybrid single point with a search for a lower electronic state in our DFT code, 3 runs (107 atoms): 54 to 121 s each on one H100.", "rev-vdW-DF2 single point in our DFT code (108 atoms): 47 s on 16 vCPUs (AMD EPYC).", "rev-vdW-DF2 relaxation with a search for a lower electronic state in our DFT code, 3 runs (107 atoms): 172 to 476 s each on 16 vCPUs (AMD EPYC 9755).", "r²SCAN+rVV10 spin–orbit single point in our DFT code (108 atoms): 14 s on one H200.", "r²SCAN+rVV10 spin–orbit single point with a search for a lower electronic state in our DFT code, 3 runs (107 atoms): 17 to 36 s each on one H100."]}